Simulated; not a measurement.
{"subject": "Diffusion of one Al adatom on bare anatase TiO₂(101)", "series": ["Adatoms on bare anatase TiO₂(101), in which the adatom changes", "Al adatoms on bare faces of compounds and semiconductors, in which the substrate changes"], "substrate": "The cell has Ti₄₈O₉₆ and one adatom, in 11.33 × 10.25 Å at 90°, and is 28.3 Å high. The slab was cut from the bulk crystal, with 4 corrugated layers, of which the lowest is held. Its back is bare. Its lattice constants are r²SCAN+rVV10's. The clean slab was relaxed in each semilocal method, also from one random shake, which found nothing lower by over 0.02 eV.", "method": {"r²SCAN+rVV10": "Plane-wave PAW in the DFT code, with a cutoff of 570 eV (the middle of a smooth one), 2 × 2 k-points shifted off Γ, Gaussian smearing of 0.01 eV extrapolated to zero, and a dipole correction. Spin is collinear, with a free moment. Each site and saddle is converged to 0.03 eV/Å on DFT's own forces, and each saddle's DFT curvature along its path is negative or nearly zero, unless a doubt says otherwise. Forces had an SCF tolerance of 1e-6 eV an atom, which is looser than the default. Each energy had the default, and the program's search for lower electronic states.", "rev-vdW-DF2": "Converged in the same way in the same cell, with a cutoff of 510 eV. Its points began at r²SCAN+rVV10's, and it had no search of its own for other sites or paths.", "PBEsol": "Converged in the same way in the same cell, with a cutoff of 510 eV. Its points began at r²SCAN+rVV10's, and it had no search of its own for other sites or paths.", "HSE06+D3(BJ)": "Single points on r²SCAN+rVV10's structures, at 510 eV, with the search for lower electronic states. D3 has its published weights, under which its coefficients can jump along a path, so the barriers are HSE06's without it. Only each route's highest saddle was repeated.", "search": "The learned potential PET-MAD-S v1.6.0, corrected to this case's 163 r²SCAN+rVV10 points, proposed the structures. From 14 unlike places it found 3 sites and traced 5 paths between sites. Exchange with the surface's atoms isn't covered. Every energy here is DFT's, but which sites a saddle joins, and the stability of each point in other directions, rest on that corrected potential. Its last rounds also let routes stop at minima beneath the surface that lie above the lowest site, and those then count among its sites.", "left_out": "The energies have no zero-point or thermal part, and no spin–orbit coupling. The cell is neutral, and the surface has no defects but those named."}, "known_errors": ["Against 87 measured barriers on flat faces, mostly of metals, r²SCAN+rVV10's median error is 26% (0.08 eV), more often too high than too low, which misses our mark of 20%. Between cases that share an adatom or a substrate and differ by over 0.1 eV, it has the right order in 169 of 186 pairs, with a mean error of 47% of the mean difference. The measurements have errors too, and those of different laboratories sometimes differ severalfold. Only 9 of them aren't on metals (Ge(001), Si(001), TiO2(110), graphene), and there the median error is 31% (0.09 eV), or 26% in PBEsol.", "Against 26 measured adsorption energies of metal atoms, nearly all on metals, r²SCAN+rVV10's median error is 26% (0.53 eV; always guessing the measured median gives 15%), and it binds too strongly in 21. That misses our mark of 10%.", "A harder search from other starts, begun on another potential, was made for 19 random cases of this sort (4 slower ones, on the less symmetric faces above all, had not ended, and may do worse). It changed 1 of 18 barriers by over 0.03 eV (+0.12 eV), and 3 more had a value in only one of the searches. Rearranged structures are only met by chance, and it met one over 0.1 eV below the usual search's lowest in 4 of those cases. In one its lowest site was 0.1 eV (3%) lower.", "Thicker or wider slabs of this sort weren't tried with an adatom."], "meanings": "An adsorption energy is from the clean slab and the free atom, and is negative where the atom binds. A barrier for hopping is the highest saddle on the lowest route that was found from the adatom's lowest site to a copy of it, less that site's energy. A structure counts as rearranged, and not as a site, if an atom of the slab has left its place, or if the adatom lies over 2 Å below where it would touch the slab from above (by covalent radii).", "doubts": ["Some of these results are doubtful; see the notes after them."], "energies_eV": {"barrier for hopping, in the easiest direction": {"r²SCAN+rVV10": 1.653, "rev-vdW-DF2": 1.351, "PBEsol": 1.778, "HSE06": 0.939}, "barrier for hopping, in any other direction": {"r²SCAN+rVV10": 2.356, "rev-vdW-DF2": 1.999, "PBEsol": 2.383, "HSE06": 1.682}, "adsorption energy": {"r²SCAN+rVV10": -4.545, "rev-vdW-DF2": -4.276, "PBEsol": -4.698, "HSE06+D3(BJ)": -3.748}, "adsorption energy in the rearranged structure": {"r²SCAN+rVV10": -5.637}}, "agreement_between_methods": ["The barrier for hopping spans 0.839 eV among these 4 methods, or 59% of their mean size.", "The adsorption energy spans 0.950 eV among these 4 methods, or 22% of their mean size.", "They agree on the sign of each energy that more than one of them gives."], "rates_per_second": {"about": "At 25, 100, 250 and 400 °C, for crossing one copy of that saddle from the site that its barrier counts from, by transition-state theory with no tunnelling or recrossing. Every method takes r²SCAN+rVV10's prefactors, which treat the adatom alone, on a held slab, as a quantum harmonic oscillator. The prefactors haven't been checked against measurements, and an error of 0.1 eV in a barrier changes a rate 49-fold at 25 °C and 5.6-fold at 400 °C.", "hopping, in the easiest direction": {"prefactor": "2.0e14, 1.6e14, 1.4e14, 1.3e14 (from vibrations of 10.8, 14.5 and 20.1 THz at the site, and 2.1 and 13.3 THz across the saddle)", "r²SCAN+rVV10": "2.3e-14, 7.8e-9, 1.6e-2, 5.4e1", "rev-vdW-DF2": "2.9e-9, 9.3e-5, 1.3e1, 9.9e3", "PBEsol": "1.8e-16, 1.6e-10, 1.0e-3, 6.3e0", "HSE06": "2.7e-2, 3.4e1, 1.2e5, 1.2e7", "fastest_over_slowest": "1.5e14, 2.1e11, 1.2e8, 1.9e6"}, "hopping, in any other direction": {"prefactor": "1.6e14, 1.3e14, 1.1e14, 1.0e14 (from vibrations of 10.8, 14.5 and 20.1 THz at the site, and 3.0 and 11.6 THz across the saddle)", "r²SCAN+rVV10": "2.4e-26, 2.0e-18, 2.2e-9, 2.3e-4", "rev-vdW-DF2": "2.6e-20, 1.3e-13, 6.0e-6, 1.1e-1", "PBEsol": "8.4e-27, 8.5e-19, 1.2e-9, 1.4e-4", "HSE06": "5.9e-15, 2.5e-9, 6.8e-3, 2.6e1", "fastest_over_slowest": "7.1e11, 2.9e9, 5.7e6, 1.8e5"}}, "routes_in_r²SCAN+rVV10": {"barrier for hopping, in the easiest direction": "The route runs along [010]. On the corrected potential the route has 1 move, of 3.8 Å, and advances by (3.8, 0.0) Å.", "barrier for hopping, in any other direction": "The route runs across [010]. On the corrected potential the route has 3 moves, of 0.9, 2.2 and 3.7 Å, and advances by (-1.9, 5.1) Å."}, "sites_and_saddles_in_r²SCAN+rVV10": {"lowest site": {"nearest_neighbours_A": "2 O at 1.74, 1 O at 1.79, 1 O at 1.83, 2 Ti at 2.70, 2 Ti at 2.88", "height_over_the_clean_slab's_outermost_atom_A": -0.08, "most_displaced_atom_of_the_slab": "O, by 0.41 Å", "adatom's_Bader_charge_e": 2.55, "adatom's_Hirshfeld_moment_muB": 0.0, "cell's_moment_muB": 1.0, "highest_filled_and_lowest_empty_level_at_the_sampled_k_points_from_the_vacuum_eV": {"r²SCAN+rVV10": [-4.13, -3.99], "HSE06+D3(BJ)": [-4.06, -3.76]}, "atoms_around_the_adatom_A": "Al 0.00 0.00 0.00; O -1.72 0.00 0.27; O 1.72 0.00 0.27; O 0.00 1.43 -1.07; O 0.00 -1.72 -0.62; Ti 2.07 -1.51 -0.83; Ti -2.07 -1.51 -0.83; Ti -1.98 1.43 -1.53; Ti 1.98 1.43 -1.53; O -2.05 -0.46 -2.26; O 2.05 -0.46 -2.26; O 1.86 3.15 -0.61; O -1.86 3.15 -0.61; Ti 0.00 3.73 -0.74; Ti 0.00 -3.79 -1.41; O -1.87 -3.36 -1.27; O 1.87 -3.36 -1.27"}, "saddle of the hop in the easiest direction": {"energy_over_the_lowest_site_eV": 1.653, "nearest_neighbours_A": "1 O at 1.75", "height_over_the_clean_slab's_outermost_atom_A": 1.69, "most_displaced_atom_of_the_slab": "Ti, by 0.19 Å", "adatom's_Bader_charge_e": 0.93, "adatom's_Hirshfeld_moment_muB": 0.0, "cell's_moment_muB": 1.0, "highest_filled_and_lowest_empty_level_at_the_sampled_k_points_from_the_vacuum_eV": {"HSE06+D3(BJ)": [-4.09, -3.87]}, "adatom's_rough_share_of_the_motion_along_the_path": 0.99, "atoms_around_the_adatom_A": "Al 0.00 0.00 0.00; O -0.06 -0.73 -1.59; O -0.06 2.28 -2.33; Ti -0.06 0.55 -3.28; Ti -0.06 -2.37 -2.61; O 1.82 0.84 -3.05; O -1.94 0.84 -3.06; O 1.81 -2.81 -2.34; O 3.69 -0.72 -1.67; O -1.94 -2.81 -2.34"}, "saddle of the hop in another direction": {"energy_over_the_lowest_site_eV": 2.356, "nearest_neighbours_A": "1 O at 1.80, 2 Ti at 3.19", "height_over_the_clean_slab's_outermost_atom_A": 1.5, "most_displaced_atom_of_the_slab": "O, by 0.38 Å", "adatom's_Bader_charge_e": 0.96, "adatom's_Hirshfeld_moment_muB": 0.0, "cell's_moment_muB": 1.0, "highest_filled_and_lowest_empty_level_at_the_sampled_k_points_from_the_vacuum_eV": {"HSE06+D3(BJ)": [-4.11, -3.9]}, "adatom's_rough_share_of_the_motion_along_the_path": 0.95, "atoms_around_the_adatom_A": "Al 0.00 0.00 0.00; O 0.00 0.11 -1.79; Ti 1.98 0.68 -2.40; Ti -1.98 0.68 -2.40; O 0.00 -2.87 -1.48; O 1.89 2.25 -1.50; O -1.89 2.25 -1.50; Ti 0.00 -1.75 -2.96; O 1.85 -1.26 -2.88; O -1.85 -1.26 -2.88"}, "other site 1": {"energy_over_the_lowest_site_eV": 0.535, "nearest_neighbours_A": "2 O at 1.79, 1 O at 1.85, 1 O at 2.92, 2 Ti at 2.94", "height_over_the_clean_slab's_outermost_atom_A": 0.5, "most_displaced_atom_of_the_slab": "O, by 0.32 Å", "adatom's_Bader_charge_e": 1.86, "adatom's_Hirshfeld_moment_muB": 0.67, "cell's_moment_muB": 1.0, "highest_filled_and_lowest_empty_level_at_the_sampled_k_points_from_the_vacuum_eV": {"r²SCAN+rVV10": [-4.5, -4.34]}, "atoms_around_the_adatom_A": "Al 0.00 0.00 0.00; O 1.63 -0.62 -0.39; O -1.63 -0.62 -0.40; O 0.00 0.93 -1.60; O 0.00 -2.66 -1.20; Ti 1.96 0.69 -2.08; Ti -1.96 0.69 -2.08; Ti -1.92 -2.20 -1.40; Ti 1.92 -2.20 -1.40; Ti 0.00 3.03 -1.34; O -1.89 2.47 -1.22; O 1.89 2.47 -1.22; O -1.96 -1.19 -2.86; O 1.96 -1.19 -2.86"}, "rearranged structure": {"energy_over_the_lowest_site_eV": -1.092, "place": "beneath the surface", "nearest_neighbours_A": "2 O at 1.80, 1 O at 1.83, 1 O at 1.84, 1 O at 1.86, 1 Ti at 2.79, 2 Ti at 2.87, 2 Ti at 2.96, 1 Ti at 2.99", "height_over_the_clean_slab's_outermost_atom_A": -3.14, "most_displaced_atom_of_the_slab": "O, by 0.51 Å", "adatom's_Bader_charge_e": 2.58, "adatom's_Hirshfeld_moment_muB": 0.0, "cell's_moment_muB": 1.0, "highest_filled_and_lowest_empty_level_at_the_sampled_k_points_from_the_vacuum_eV": {"r²SCAN+rVV10": [-4.5, -4.39]}, "atoms_around_the_adatom_A": "Al 0.00 0.00 0.00; O 1.68 -0.60 -0.25; O -1.68 -0.60 -0.25; O 0.00 0.72 -1.68; O 0.00 -0.74 1.69; O 0.00 1.72 0.73; Ti 0.00 1.27 2.49; Ti 1.99 0.48 -2.01; Ti -1.99 0.48 -2.01; Ti -1.97 -1.13 1.90; Ti 1.97 -1.13 1.90; Ti 0.00 2.74 -1.20; O 0.00 -2.80 -1.17; O 1.88 2.31 -1.27; O -1.88 2.31 -1.27; Ti 1.92 -2.44 -1.16; Ti -1.92 -2.44 -1.16; O -1.87 0.70 2.70; O 1.87 0.70 2.70; O 1.92 -1.35 -2.67; O -1.92 -1.35 -2.67; O 1.96 -2.87 0.84; O -1.96 -2.87 0.84"}}, "clean_surface": {"band_edges_on_a_Γ_centred_2x2_mesh_from_the_vacuum_eV": {"r²SCAN+rVV10": [-7.74, -4.99], "HSE06+D3(BJ)": [-8.47, -4.58]}, "the_same_at_the_k_points_of_the_adatom's_runs,_which_can_miss_the_edges": {"r²SCAN+rVV10": [-7.77, -4.86], "HSE06+D3(BJ)": [-8.5, -4.44]}}, "free_atom": {"moment_muB": {"r²SCAN+rVV10": 1.0, "rev-vdW-DF2": 1.0, "PBEsol": 1.0, "HSE06+D3(BJ)": 1.0}}, "notes_on_the_results": {"doubts": ["The search met a structure in which the atom has gone beneath the surface, or displaced or reacted with its atoms, and which is 1.09 eV lower in r²SCAN+rVV10. So any barriers are those of a metastable adatom, and the barrier to that structure, which wasn't calculated, may be lower.", "At the lowest site the atom lies within the top layers, with six or more of their atoms around it, so it is no ordinary adatom.", "For the lowest site and rearranged structure, the program warned in r²SCAN+rVV10 that it couldn't confirm the electronic state as the lowest.", "For the lowest site, saddle of the hop in the easiest direction and saddle of the hop in another direction, the program warned in HSE06+D3(BJ) that the gap may close between the k-points.", "For the lowest site, the program warned in HSE06+D3(BJ) that it couldn't confirm the electronic state as the lowest."]}, "run_times": ["r²SCAN+rVV10 relaxation of a clean slab (144 atoms): 575 s on 16 vCPUs (Intel Xeon).", "search for sites and paths on the learned potential PET-MAD-S v1.6.0 (145 atoms): 1,093 s on 16 vCPUs (AMD EPYC).", "r²SCAN+rVV10 single points that steer the search in the DFT code, 12 runs (145 atoms): 168 to 562 s each on 16 vCPUs (AMD EPYC, AMD EPYC 9755, Intel Xeon).", "search for sites and paths on the learned potential PET-MAD-S v1.6.0, corrected to the DFT points so far, 15 runs (145 atoms): 886 to 10,043 s each on 16 vCPUs (AMD EPYC, Intel Xeon).", "r²SCAN+rVV10 points that settle a minimum, and its search for lower states, in the DFT code, 2 runs (145 atoms): 1,523 to 2,958 s each on 16 vCPUs (AMD EPYC, Intel Xeon).", "r²SCAN+rVV10 points that settle a saddle, and its search for lower states, in the DFT code, 4 runs (145 atoms): 899 to 1,998 s each on 16 vCPUs (AMD EPYC, Intel Xeon).", "r²SCAN+rVV10 points that settle a saddle, and its search for lower states, in the DFT code, 13 runs (145 atoms): 47 to 135 s each on one H100.", "r²SCAN+rVV10 points that settle a minimum, and its search for lower states, in the DFT code, 5 runs (145 atoms): 115 to 204 s each on one H100.", "r²SCAN+rVV10 single points that steer the search in the DFT code (145 atoms): 11 s on one H100.", "r²SCAN+rVV10 single point of a clean slab, with the search for lower states, in the DFT code (144 atoms): 631 s on 16 vCPUs (Intel Xeon).", "r²SCAN+rVV10 states of a free atom in the DFT code (1 atoms): 332 s on 8 vCPUs (AMD EPYC).", "r²SCAN+rVV10 single point of a clean slab, for its band edges, in the DFT code (144 atoms): 10 s on one H200.", "r²SCAN+rVV10 single points for the adatom's vibrations in the DFT code, 3 runs (145 atoms): 35 to 40 s each on one H100.", "rev-vdW-DF2 relaxation of a clean slab, 2 runs (144 atoms): 95 to 493 s each on 16 vCPUs (AMD EPYC 9755, Intel Xeon).", "rev-vdW-DF2 single point of a clean slab, with the search for lower states, in the DFT code (144 atoms): 409 s on 16 vCPUs (Intel Xeon).", "rev-vdW-DF2 states of a free atom in the DFT code (1 atoms): 164 s on 8 vCPUs (AMD EPYC).", "rev-vdW-DF2 points that settle a minimum, and its search for lower states, in the DFT code (145 atoms): 83 s on one H100.", "rev-vdW-DF2 points that settle a saddle, and its search for lower states, in the DFT code, 2 runs (145 atoms): 48 to 106 s each on one H100.", "PBEsol relaxation of a clean slab, 2 runs (144 atoms): 51 to 389 s each on 16 vCPUs (AMD EPYC 9755).", "PBEsol single point of a clean slab, with the search for lower states, in the DFT code (144 atoms): 182 s on 16 vCPUs (Intel Xeon 6975P-C).", "PBEsol states of a free atom in the DFT code (1 atoms): 78 s on 8 vCPUs (AMD EPYC).", "PBEsol points that settle a minimum, and its search for lower states, in the DFT code (145 atoms): 37 s on one H100.", "PBEsol points that settle a saddle, and its search for lower states, in the DFT code, 2 runs (145 atoms): 46 to 62 s each on one H100.", "HSE06+D3(BJ) single point of a clean slab, with the search for lower states, in the DFT code (144 atoms): 79 s on one H100.", "HSE06+D3(BJ) states of a free atom in the DFT code (1 atoms): 80 s on 8 vCPUs (AMD EPYC).", "HSE06+D3(BJ) single point of a clean slab, for its band edges, in the DFT code (144 atoms): 15 s on one H100.", "HSE06+D3(BJ) single points, with the search for lower states, in the DFT code (145 atoms): 404 s on one H100."]}